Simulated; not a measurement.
{"formula": "Ag7NbS6", "space_group": "Pc", "property": "surface energy and band edges", "of": {"face": "(1 0 0)", "terminations": ["S, with S at 0.14 Å and Ag at 0.25 Å beneath it as cut", "Ag, with Ag at 0.90 Å and S at 1.07 Å beneath it as cut"]}, "method": {"name": "r²SCAN on a slab", "program": "dft"}, "notes": ["The slab's two sides differ, so its energy and stress are their means, and any pair of numbers is in the order of the terminations.", "The slab is bare and stoichiometric. A learned potential (PET-OMat) chose its cut.", "The remaining notes are on the crystal's structure and ground state.", "r²SCAN puts Cu's and Ag's filled d levels too high, so such a compound's gap is typically 0.6 to 1.1 eV too narrow, and can close."], "caution": "Some of these results are doubtful; see the notes after them.", "structure": {"cell": {"a": 7.598, "b": 7.315, "c": 13.208, "beta": 125.82}, "sites": [["Ag", "2a", 0, 0.0079, 0], ["Ag", "2a", 0.1468, 0.417, 0.7854], ["Ag", "2a", 0.3162, 0.4511, 0.6336], ["Ag", "2a", 0.4024, 0.16, 0.2181], ["Ag", "2a", 0.416, 0.0613, 0.9904], ["Ag", "2a", 0.6742, 0.1464, 0.7293], ["Ag", "2a", 0.7911, 0.3722, 0.9389], ["Nb", "2a", 0.6815, 0.2569, 0.5015], ["S", "2a", 0.1736, 0.2915, -0.0099], ["S", "2a", 0.3077, 0.2479, 0.3751], ["S", "2a", 0.4223, 0.2085, 0.782], ["S", "2a", 0.808, 0.2722, 0.3776], ["S", "2a", 0.765, 0.4846, 0.118], ["S", "2a", 0.8312, 0.0017, 0.6318]], "relaxed_in": "r²SCAN", "starting_structure": "a calculated one from the Materials Project", "slab": {"atoms": 84, "thickness_A": 18.5, "surface_cell": {"a": 7.32, "b": 13.21, "gamma": 90.0}}}, "values": {"mean_surface_energy_J_per_m2": null, "ionisation_energy_eV": null, "electron_affinity_eV": null}, "ground_state": {"method": "r²SCAN", "program": "dft", "energy_above_hull_meV_per_atom": 29, "magnetic_order": "none"}, "notes_on_the_results": {"notes": ["As cut, the slab has an electric field inside, from a polar cut or from charge that passes between its sides, and it wasn't relaxed. Another termination of this face needn't have one. Such a field tilts a slab's levels, and makes its energy depend on its thickness. So its figures are unreliable, and none is given as a value.", "The cut breaks 8.3 Ag–S (2.49 to 2.70 Å) bonds per nm², besides 4.1 Ag–Ag (2.96 to 3.09 Å) and 2.1 Ag–Nb (3.11 Å) contacts, for the two new faces together.", "The remaining notes are on the crystal's structure and ground state.", "The crystal's relaxation moved far from the starting structure."], "on_the_method": {"known_error": "None applies, since it gives no value."}}, "run_times": {"this_property": ["The learned potential PET-OMat, first guess at the structure, which DFT may not use (28 atoms): 11 s on 4 vCPUs (AMD EPYC).", "The learned potential PET-OMat, screening and relaxations of candidate slabs, 5 runs (at most 128 atoms): from 3.4 min (1 face) to 19 min (14 faces) on 16 vCPUs, summing to 38 min.", "r²SCAN relaxation in a fixed cell (56 atoms, 6 k-points, cell with vacuum, 6 steps): 61 s on 16 vCPUs (AMD EPYC).", "r²SCAN single point, 15 runs: from 20 s (56 atoms, 6 k-points, cell with vacuum) to 7.1 min (84 atoms, 48 k-points, cell with vacuum) on 16 vCPUs (AMD EPYC), summing to 35 min.", "r²SCAN single point, 5 runs (28 atoms): from 32 s to 44 s (both of those: 24 k-points) on 4 vCPUs (AMD EPYC), summing to 3.3 min.", "r²SCAN single point with band energies, 2 runs (28 atoms, bands at 1 k-point): 27 s (18 k-points) and 31 s (24 k-points) on 4 vCPUs (AMD EPYC).", "HSE06 single point with band energies (28 atoms, 24 k-points, bands at 1 k-point): 66 s on 32 vCPUs (AMD EPYC).", "Together these used 21 vCPU-hours.", "These runs were for 7 cuts of its faces together."]}}